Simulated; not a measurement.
{"formula": "Mg3AuZn8", "space_group": "R3m", "property": "orbital make-up of the electronic states", "method": {"name": "r²SCAN, with Löwdin's projections of the states", "program": "our DFT code", "known_error": "In our tests on 61 crystals, our DFT code and VASP agreed within 0.05 eV on a centre and 1 point on a share nine times in ten, but another choice of orbitals often changes a share by 10 to 60% of itself, and typically moves a centre by 0.1 eV, or by 0.3 for an early metal's d and 0.7 for a metal's p."}, "notes": ["Our DFT code projects the states on free atoms' orbitals, made orthogonal by Löwdin's method, and our own script averages over energy, so counts and shares are approximate.", "A shell's centre is the mean energy of the middle 80% of its filled states, over all its element's atoms, and its marks are the means around their 10% and 90% points. Its count includes its share of the bonds, so a formally empty shell has one too.", "In our tests against measurement (in arXiv:1505.05245 and arXiv:2007.11150), r²SCAN put the d states of Zn and Cd 1.6 to 3.2 eV too high.", "Energies are from the Fermi level, and states are counted down to −12 eV, or −17 for Zn 3d. A shell may have gaps between its marks, so its centre is a mean and needn't be a level. Weight in a distant band can pull a mark far out, and the centre too.", "Densities of states are of both spins, and are converged to about 5%, except beside narrow peaks and in dips. Those at the Fermi level are averaged over about 0.1 eV, so beside a steep edge they take in its tail.", "These states are calculated without spin–orbit coupling, which would split Au 5d."], "caution": "Some of these results are doubtful; see the notes after them.", "structure": {"cell": {"a": 5.095, "c": 24.987}, "sites": [["Mg", "3a", 0, 0, 0], ["Mg", "3a", 0, 0, 0.126], ["Mg", "3a", 0, 0, 0.5052], ["Au", "3a", 0, 0, 0.6277], ["Zn", "3a", 0, 0, 0.3146], ["Zn", "3a", 0, 0, 0.8145], ["Zn", "9b", 0.1666, 0.8334, 0.3975], ["Zn", "9b", 0.1667, 0.8333, 0.8981]], "relaxed_in": "r²SCAN", "starting_structure": "a calculated one from the Alexandria database"}, "values": {"filled_shells": {"Au 5d": {"electrons_per_atom": 9.8, "centre_eV": -5.05, "lower_mark_eV": -6.3, "upper_mark_eV": -3.9}, "Zn 3d": {"electrons_per_atom": 10.0, "centre_eV": -8.14, "lower_mark_eV": -8.8, "upper_mark_eV": -7.6}}, "states_at_the_fermi_level_per_eV_per_atom": 0.24, "mean_states_per_eV_per_atom_in_ranges_from_the_fermi_level": {"−1.5 to 0 eV": 0.24, "−0.3 to 0 eV": 0.24, "0 to 0.3 eV": 0.21, "0 to 1.5 eV": 0.26}, "shares_at_the_fermi_level_percent": {"Au 5d": 2, "Zn 3d": 2, "the rest": 96}, "states_at_the_fermi_level_per_eV_per_atom_of_its_element": {"Au 5d": 0.067, "Zn 3d": 0.007}}, "ground_state": {"method": "r²SCAN", "program": "our DFT code", "energy_above_hull_meV_per_atom": 33, "magnetic_order": "none"}, "notes_on_the_results": {"notes": ["Within 1.5 eV of the Fermi level the density of states, per eV and atom and averaged over about 0.1 eV, is highest (0.35) at +0.70 eV. Within 1.5 eV of the Fermi level it is lowest (0.15) at −0.85 eV.", "The rest of the states lies in shells that aren't named, such as most elements' outer s, or in no orbital, as between the atoms. At the Fermi level it is so large that the named shells are a poor description. Most metals' empty p shells aren't projected on, so their neighbours' counts and shares take in part of that weight."]}, "run_times": {"this_property": ["Our DFT code, r²SCAN single point with density of states (12 atoms, 8×8×8 k-mesh, 15×15×15 k-mesh for the density of states): 60 s on 16 vCPUs (AMD EPYC)."]}}